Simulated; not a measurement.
{"material": "amorphous Hf₆₇Ga₂₇Zr₆ oxide", "nominal_atomic_percent": {"Ga": 9.42, "Hf": 23.39, "O": 65.1, "Zr": 2.09}, "how_its_cells_were_made": "The learned potential PET-MAD-S 1.6 cooled 6 melts of about 102 atoms (starting temperature 4100 to 4500 K) at 90 to 98 K/ps, with its pressure corrected to DFT's, to 45% of their starting temperature, and then to 300 K in a few ps. VASP, in r²SCAN+rVV10 without spin, then relaxed each glass's atoms and volume at 0 K. Springs kept the hot anions from pairing. So fast a quench leaves more disorder than a real glass has, and the composition may really crystallise or unmix.", "cells": 6, "density": {"method": "The volume that VASP's r²SCAN+rVV10 gave after the learned potential's quench.", "known_error": "It was 4% from the measured density (root mean square) in 45 oxide glasses and dense films.", "g_per_cm3": 8.19}, "thermal_conductivity": {"method": "Calculated by the harmonic theory of Allen and Feldman, in r²SCAN+rVV10 without spin, by our plane-wave PAW DFT code. That relaxed each cell's atoms again at its volume, to 0.003 eV/Å, and found its force constants by perturbation theory, at 500 eV and Γ. They were interpolated to 4×4×4 wavevectors, with the long-ranged forces of the Born charges. A mode's diffusivity sums its couplings to the others by the heat flux, and we gave that sum's delta function a Gaussian's standard deviation of 1.1 to 1.2 meV, which is four spacings of the lower half of the modes. The modes have Bose–Einstein statistics, and the structure is frozen at every temperature. Anharmonicity, the long free paths of sound waves, any electrons' heat and a film's interfaces are left out.", "known_error": "It usually reads low, and it failed its check on films. For about 55 bulk oxide glasses at room temperature, it gave a median 0.8 of the measured value, and 0.65 to 1.1 for eight in ten. About a quarter of those were measured as diffusivities, which we multiplied by our own heat capacities. For 19 oxide and nitride films the median was 0.8 too, but that range was 0.5 to 1.6, and it predicted the changes between one laboratory's films no better than assuming none. In–Zn and In–Ga–Zn oxides read 0.45 to 0.75, and no oxide of Hf or Zr could be checked. Other temperatures are nearly unchecked, and the cold values can be much lower still, as Si₃N₄'s was at 100 K.", "numerical_tests": "In tests on three to fourteen oxide cells each, other k-points, a higher cutoff or HSE06 moved the value at 300 K by under 2%. Twice the atoms moved Al₂O₃'s by 2%, and SiO₂'s by −1 ± 8%. VASP's force constants, with our own sum, agreed within 3% in two cells.", "cautions": ["Some of these results are doubtful; see the notes after them."], "at_300_k_w_per_m_k": 0.832, "its_standard_error_over_the_cells": 0.02, "by_cell_at_300_k_w_per_m_k": {"1": 0.85, "2": 0.86, "3": 0.855, "4": 0.882, "5": 0.772, "6": 0.771}, "thermal_diffusivity_at_300_k_mm2_per_s": 0.327, "by_temperature_w_per_m_k": {"100 K": 0.409, "150 K": 0.564, "200 K": 0.683, "250 K": 0.769, "300 K": 0.832, "400 K": 0.911, "500 K": 0.955, "600 K": 0.981}, "notes_on_the_results": {"cautions": ["In cells 3, 4 and 5, some interpolated modes away from Γ are imaginary, and are left out."]}}, "minimum_thermal_conductivity": {"method": "Cahill and Pohl's formula, for comparison, with the speeds of sound from Voigt's averages of VASP's r²SCAN+rVV10 elastic constants. For those a learned potential proposed how the ions follow a strain.", "known_error": "For about 75 oxides and nitrides, the value at 300 K was a median 1.0 times the measured one, and 0.7 to 1.6 for eight in ten. Such cells' Young's moduli average about a fifth under the measured ones, so the speeds are probably a tenth low.", "longitudinal_and_transverse_speeds_km_per_s": [4.78, 2.43], "at_300_k_w_per_m_k": 0.91, "at_high_temperature_w_per_m_k": 1.0}, "thermodynamics": {"method": "Our harmonic sums over the same r²SCAN+rVV10 modes of our DFT code, at constant volume.", "known_error": "They weren't checked against measurements. They leave out anharmonicity, expansion, the glass transition and the configurational entropy.", "heat_capacity_j_per_g_k": {"100 K": 0.13, "150 K": 0.194, "200 K": 0.245, "250 K": 0.283, "300 K": 0.31, "400 K": 0.346, "500 K": 0.367, "600 K": 0.379}, "vibrational_entropy_at_300_k_j_per_k_and_mole_of_atoms": 20.1, "zero_point_energy_mev_per_atom": 68.2}, "vibrations": {"method": "Our sums over the same harmonic r²SCAN+rVV10 modes and Allen–Feldman diffusivities of our DFT code, with the cells pooled. A participation ratio is 1 where all atoms share a mode's energy equally.", "known_error": "They weren't checked against measurements. In four cells of various glasses, VASP's wavenumbers agreed within about 5 cm⁻¹ (root mean square). So small a cell describes the lowest band poorly, and overstates a localised mode's participation ratio.", "columns": ["per cent of the modes", "their mean diffusivity in mm²/s", "per cent of the conductivity at 300 K", "their mean participation ratio at Γ", "per cent of the infrared intensity at Γ, by the Born charges of every cell"], "by_wavenumber_per_cm": {"0 to 50": [1.9, 0.829, 6.3, 0.15, 0.2], "50 to 100": [7.5, 0.471, 14.2, 0.23, 0.6], "100 to 150": [10.1, 0.378, 15.1, 0.27, 1.3], "150 to 200": [9.0, 0.331, 11.4, 0.34, 2.7], "200 to 250": [8.6, 0.268, 8.5, 0.36, 6.3], "250 to 300": [7.6, 0.249, 6.6, 0.36, 9.6], "300 to 350": [7.0, 0.279, 6.5, 0.35, 14.8], "350 to 400": [6.5, 0.296, 6.0, 0.34, 13.8], "400 to 450": [6.2, 0.302, 5.4, 0.31, 11.4], "450 to 500": [6.6, 0.291, 5.2, 0.31, 10.8], "500 to 550": [6.1, 0.28, 4.2, 0.29, 9.6], "550 to 600": [5.5, 0.283, 3.4, 0.27, 6.4], "600 to 650": [4.5, 0.279, 2.5, 0.27, 4.0], "650 to 700": [3.9, 0.28, 2.0, 0.27, 2.8], "700 to 750": [3.8, 0.257, 1.6, 0.23, 2.2], "750 to 800": [3.2, 0.186, 0.9, 0.16, 2.0], "800 to 850": [1.6, 0.103, 0.2, 0.07, 0.9], "850 to 900": [0.3, 0.046, 0.0, 0.03, 0.3], "900 to 950": [0.1, 0.027, 0.0, 0.01, 0.2]}}, "dielectric_response": {"method": "Perturbation theory in r²SCAN+rVV10 by our DFT code, on a shifted 2×2×2 mesh, with the ions' part from the harmonic modes at Γ. One soft mode can dominate that part in a cell, so these are medians over every cell.", "known_error": "These weren't themselves checked against measurements. In 356 oxide cells both constants were a median 2% above those of a method in VASP, whose static constant erred by about 25% against measured oxides. That one was 1.6 to 1.8 times too high for five of nine films with much La or Zr, and only 0.4 to 0.6 of the four highest measured constants, those of Nb₂O₅, SrTa₂O₆, LaLuO₃ and a bismuth borate.", "electronic_dielectric_constant": 4.18, "static_dielectric_constant": 18.0, "mean_born_charges_e": {"Ga": 3.15, "Hf": 4.92, "O": -2.38, "Zr": 5.0}}, "run_times": ["r²SCAN+rVV10 relaxation, perturbation theory with a field and Allen–Feldman sums in our DFT code, 6 runs (98 to 103 atoms): 733 to 1,064 s each on 16 vCPUs (AMD EPYC)."]}